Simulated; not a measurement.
{"formula": "Rh8Pt", "space_group": "I4/mmm", "property": "optical response and colour of a metal", "method": {"name": "r²SCAN", "program": "dft", "known_error": "In our tests on 21 metals, its reflectance near 633 nm missed the measured one by 4 percentage points in the median, but by 19 to 28 in copper, TiN and AuAl₂, and in an earlier test by 38 in VN."}, "notes": ["The spectrum is that of independent particles, without local fields or spin–orbit coupling. The free electrons' damping isn't calculated, but taken as 0.1 eV. The transitions between bands are smeared by 0.1 eV, and their lifetimes, which would smooth peaks and dips, are left out.", "A reflectance is a flat surface's at normal incidence, and the colour is that of its mirror reflection in daylight. They and ε are means over polarisations. The film is free-standing and has that mean ε, and the sunlight is AM1.5G. The sphere is far smaller than the wavelength, and a value for a range is a mean over photon energy. The dip is the lowest clear local minimum from 390 to 750 nm, and its place is only rough.", "The lowest plasmon is taken as the first energy at which ε₁ rises through zero with an ε₂ under 2, or under 5 if that zero is sharp. The strongest peak of energy loss can lie far higher. Over 8 eV ε₁ often grazes zero, so the plasmon can be many eV wide, and another zero could have counted. Its energy hasn't been tested against measurement."], "values": {"unscreened_plasma_energy_of_free_electrons_eV": 8.69, "least_unscreened_plasma_energy_over_polarisations_eV": 8.62, "polarisation_of_plasmon_and_onset": "none, as they are those of the mean ε", "lowest_plasmon_eV": 8.87, "interband_onset_eV": null, "reflectance_percent": {"450 nm": 77, "550 nm": 82, "633 nm": 82, "650 nm": 82}, "permittivity_at_633_nm": {"ε1": -38, "ε2": 33}, "dip_in_reflectance": {"wavelength_nm": 410, "reflectance_percent": 75}, "interband_ε2": {"0.5 eV": 102, "0.75 eV": 69, "1 eV": 60, "1.25 eV": 53, "1.5 eV": 45, "2 eV": 30, "3 eV": 16, "5 eV": 4.0}, "plasmonic_quality_−ε1/ε2_at_633_nm": 1.2, "colour_CIELAB": {"L*": 93, "a*": 0, "b*": 4, "C*": 4}, "sunlight_absorbed_by_an_opaque_piece_percent": 16, "daylight_through_a_10_nm_film_percent": 11, "width_of_hyperbolic_range_eV": 0.0, "absorption_of_a_small_sphere_in_water_um2_per_um3": {"400 to 700 nm": 6.4, "700 to 1350 nm": 1.4}, "mean_interband_ε2_from_800_to_2500_nm": 62}, "structure": {"cell": {"a": 8.094, "c": 3.816}, "sites": [["Rh", "8h", 0.3312, 0.3312, 0], ["Rh", "8i", 0.3357, 0, 0], ["Pt", "2a", 0, 0, 0]], "relaxed_in": "r²SCAN", "starting_structure": "a calculated one from the Alexandria database"}, "ground_state": {"method": "r²SCAN", "program": "dft", "energy_above_hull_meV_per_atom": 0, "magnetic_order": "none"}, "notes_on_the_results": {"notes": ["The free electrons' plasma energy is 8.69 eV (8.6 across c and 8.8 along c). With the transitions between bands, the lowest plasmon lies at 8.87 eV, where the mean ε₁ rises through zero and ε₂, with the free electrons' part, is 1.4.", "The mean ε₂ of the transitions between bands is already over 1 at 0.3 eV, the lowest energy that is looked at, so no onset is given. A clear window, in which it stays under 1 just above the plasmon, is looked for only where the plasmon lies under 5 eV.", "The absorption of a small sphere of it in water has no strong, clear peak between 0.5 and 5 eV, but rises to 87 μm² per μm³ by 5 eV. The sphere's plasmon needs ε₁ near −3.5 and a small ε₂."]}, "run_times": {"this_property": ["r²SCAN single point with independent-particle optics (9 atoms, 648 k-points, 170 bands, k·p interpolation between the k-points): 2.9 min on 4 vCPUs (AMD EPYC)."]}}